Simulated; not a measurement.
{"formula": "Ti3Co2Si4", "space_group": "C2/m", "property": "relaxed structure and formation energy", "method": {"name": "r²SCAN", "program": "dft", "known_error": "On magnetic metals in our tests, it missed measured formation enthalpies by 0.08 eV per atom and volumes by 2% on average. Its competing phases and elements may have used any of our builds. Put on one zero, their energies agreed within 0.13 meV per atom in nine of ten, but about one magnetic run in fifty ended in another state."}, "notes": ["A learned potential took the relaxation's first steps, and DFT finished it. No distortion of lower symmetry was looked for, except any that an order of spins or orbitals brings, so the crystal may be unstable against one.", "The hull is built from a list of measured and predicted phases of these elements, in the same method. Most of those were relaxed by a learned potential and then loosely by DFT, which in a few left the potential's cell as it was.", "In our tests the cohesive energies of 22 transition metals missed by 0.4 eV per atom on average, and a compound carries its elements' errors in proportion.", "The states at the Fermi level are averaged over about 0.1 eV.", "A label such as Ti1 counts that element's sites, in the structure's order.", "The formation energy is relative to ω-Ti (lower in r²SCAN than its usual form), ferromagnetic fcc Co (lower in r²SCAN than its usual form) and diamond Si.", "Our list of phases has no other structure of this formula, so none was compared.", "r²SCAN puts the magnetic metals Cr, Fe and Co too low in energy beside many of their compounds, so one that has been made can seem unstable, most of all where that element is among its competing phases. In our tests, the formation energies of CoSb, Co₂P, Zr₂Co, HfCo₂, FeGe, FeSi and Cr₃Si lay about 0.1 to 0.2 eV per atom above measured ones, but those of Pt's alloys with Cr or Fe (CrPt₃, FePt, FePt₃ and Fe₃Pt) lay about as far below.", "r²SCAN can give a metal moments that are too large, or that the real one lacks, and can choose the wrong order."], "structure": {"cell": {"a": 9.428, "b": 3.809, "c": 7.232, "beta": 110.49}, "sites": [["Ti", "2a", 0, 0, 0], ["Ti", "4i", 0.3705, 0, 0.3095], ["Co", "4i", 0.316, 0, 0.6407], ["Si", "4i", 0.081, 0, 0.3995], ["Si", "4i", 0.2862, 0, 0.9292]], "relaxed_in": "r²SCAN", "before_relaxation": {"source": "a calculated one from the Alexandria database", "space_group": "C2/m", "cell": {"a": 9.584, "b": 3.794, "c": 7.247, "beta": 110.76}, "sites": [["Ti", "2a", 0, 0, 0], ["Ti", "4i", 0.373, 0, 0.3096], ["Co", "4i", 0.3136, 0, 0.6367], ["Si", "4i", 0.079, 0, 0.3975], ["Si", "4i", 0.2871, 0, 0.9283]]}}, "values": {"formation_energy_eV_per_atom": -0.657, "energy_above_hull_meV_per_atom": 81, "cohesive_energy_eV_per_atom": 5.34, "band_gap_eV": 0.0, "states_at_fermi_level_per_eV_per_atom": 0.4, "unenhanced_sommerfeld_coefficient_mJ_per_K2_per_mol_of_atoms": 0.94, "density_g_per_cm3": 5.1, "volume_Å3_per_atom": 13.52, "magnetic_order": "antiferromagnetic", "kind_of_order_is_decided_in_this_method": true, "net_moment_μB_per_formula_unit": 0.0, "dimensions_of_bonding": 3, "is_polar": false, "nearest_neighbours_Å": {"Co–Si": 2.2, "Ti–Si": 2.58}, "neighbours": {"Ti1": "8 Si (4 at 2.69, 2 at 2.72 and 2 at 2.92 Å), 4 Co at 3.20 Å and 6 Ti (2 at 3.43 and 4 at 3.47 Å)", "Ti2": "8 Si at 2.58 to 3.02 Å, 4 Co (1 at 2.62, 2 at 2.70 and 1 at 2.85 Å) and 4 Ti (1 at 2.97, 1 at 3.43 and 2 at 3.47 Å)", "Co": "4 Si (3 at 2.20 and 1 at 2.29 Å), 4 Ti (1 at 2.62, 2 at 2.70 and 1 at 2.85 Å) and 2 Co at 2.75 Å", "Si1": "3 Co (2 at 2.20 and 1 at 2.29 Å), 1 Si at 2.45 Å and 5 Ti (2 at 2.66, 1 at 2.72 and 2 at 2.76 Å)", "Si2": "1 Co at 2.20 Å, 2 Si at 2.37 Å and 6 Ti at 2.58 to 2.92 Å"}, "lowest_mixture_of_other_formulas": [{"formula": "Ti4Co4Si7", "space_group": "I4/mmm", "share_of_atoms": 0.556, "formation_energy_eV_per_atom": -0.704, "structure_is_from": "the Materials Project"}, {"formula": "TiSi", "space_group": "Pnma", "share_of_atoms": 0.222, "formation_energy_eV_per_atom": -0.796, "structure_is_from": "the Materials Project"}, {"formula": "TiCoSi", "space_group": "Pnma", "share_of_atoms": 0.222, "formation_energy_eV_per_atom": -0.762, "structure_is_from": "the Materials Project"}], "energy_above_that_mixture_meV_per_atom": 81}, "run_times": {"relaxation_and_ground_state": ["The learned potential PET-OMat, first guess at the structure, which DFT may not use (9 atoms): 11 s on 4 vCPUs (AMD EPYC).", "r²SCAN single point, 2 runs (9 atoms): 10 s (288 k-points, light settings) and 13 s (72 k-points, spin-polarised) on 4 vCPUs (Intel Xeon).", "r²SCAN single point, 15 runs (spin-polarised): from 6 s (9 atoms, 288 k-points, light settings) to 53 s (18 atoms, 144 k-points, light settings) on 16 vCPUs, summing to 5.0 min.", "r²SCAN relaxation, 2 runs (spin-polarised, 6 steps): 36 s (9 atoms, 375 k-points) and 48 s (18 atoms, 160 k-points) on 16 vCPUs (Intel Xeon).", "r²SCAN single point with band energies (18 atoms, 384 k-points, bands at 270 k-points, spin-polarised): 56 s on 16 vCPUs (AMD EPYC).", "Together these used 2.0 vCPU-hours."]}}